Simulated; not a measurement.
{"formula": "GaS", "space_group": "R3m", "property": "surface energy and band edges", "of": {"face": "(0 0 0 1)", "terminations": ["S, with Ga at 1.07 Å beneath it as cut", "S, with Ga at 1.07 Å beneath it as cut"]}, "method": {"name": "r²SCAN+rVV10 on a slab, with HSE06 for the band edges that are marked so", "program": "dft", "known_error": "In our tests on ten faces, ionisation energies were on average 0.4 eV off in HSE06 and 0.8 in r²SCAN, and up to 1.1 and 1.7 too low (MgO), and seven faces' affinities 0.3 and 0.4 eV off on average, and up to 0.9 and 1.2; the surface energy is untested."}, "notes": ["Layers, chains or molecules can stay where they began, with forces under the limit, so the outer atoms' moves are unsure.", "The cut breaks no bond between nearest neighbours.", "The slab's two sides end in the same planes, but their atoms may lie differently, so its energy and stress are their means, and any pair of numbers has one for each.", "The slab is bare and stoichiometric. A learned potential (PET-OMat) chose its cut, and r²SCAN+rVV10 relaxed it from the crystal's own positions, with its middle held. A reconstruction may have been missed.", "The remaining notes are on the crystal's structure and ground state.", "The gap in r²SCAN+rVV10 is typically 20 to 30% too narrow, by our tests."], "structure": {"cell": {"a": 3.58, "c": 23.282}, "sites": [["Ga", "3a", 0, 0, 0], ["Ga", "3a", 0, 0, 0.1047], ["S", "3a", 0, 0, 0.2874], ["S", "3a", 0, 0, 0.484]], "relaxed_in": "r²SCAN+rVV10", "starting_structure": "a calculated one from the Alexandria database", "slab": {"atoms": 12, "thickness_A": 23.3, "surface_cell": {"a": 3.58, "b": 3.58, "gamma": 120.0}}}, "values": {"mean_surface_energy_J_per_m2": 0.13, "cleavage_energy_meV_per_A2": 16.2, "ionisation_energy_eV": [5.78, 5.8], "electron_affinity_eV": [3.92, 3.94], "ionisation_energy_hse06_eV": [6.09, 6.11], "electron_affinity_hse06_eV": [3.75, 3.77], "mean_tensile_surface_stress_averaged_over_directions_N_per_m": 0.1, "outer_atoms_move_out_from_slab_middle_A": [{"S": 0.0}, {"S": 0.0}]}, "measured": ["Measured on GaS (P63/mmc): ionisation energy 6.5 eV.", "Measured on GaS (P63/mmc): ionisation energy 6.5 eV (ultraviolet photoemission in ultrahigh vacuum)."], "ground_state": {"method": "r²SCAN+rVV10", "program": "dft", "energy_above_hull_meV_per_atom": 0, "magnetic_order": "none"}, "run_times": {"this_property": ["The learned potential PET-OMat, first guess at the structure, which DFT may not use (4 atoms): 8 s on 4 vCPUs (AMD EPYC).", "The learned potential PET-OMat, screening and relaxations of candidate slabs (at most 128 atoms, 12 faces): 3.2 min on 16 vCPUs (AMD EPYC).", "r²SCAN+rVV10 single point, 5 runs: from 6 s (8 atoms, 16 k-points, cell with vacuum) to 10 s (12 atoms, 36 k-points, cell with vacuum) on 4 vCPUs (AMD EPYC), summing to 39 s.", "r²SCAN+rVV10 relaxation in a fixed cell, 2 runs (25 k-points, cell with vacuum, 2 steps): 8 s (8 atoms) and 10 s (12 atoms) on 4 vCPUs (AMD EPYC).", "r²SCAN+rVV10 single point with band energies, 2 runs: 5 s (4 atoms, 100 k-points, bands at 1 k-point) and 16 s (12 atoms, 36 k-points, bands at 19 k-points, cell with vacuum) on 4 vCPUs (AMD EPYC).", "HSE06 single point with band energies (4 atoms, 100 k-points, bands at 2 k-points): 11 s on 16 vCPUs (AMD EPYC).", "HSE06 single point (8 atoms, 16 k-points, cell with vacuum): 10 s on 16 vCPUs (AMD EPYC).", "Together these used 62 vCPU-minutes."]}}